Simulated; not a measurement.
{"formula": "ZnNi2O4", "space_group": "I4_1/a", "property": "magnetic ground state among collinear orders", "method": {"name": "r²SCAN+U (U = 2.4 eV on Ni)", "program": "dft", "known_error": "On oxides and halides with a U in our tests, it told rightly whether a magnet has a net moment or is an antiferromagnet in 158 of 184, missed measured ordered moments by 0.3 μB on average, and gave an order to 10 of 11 that really have none."}, "notes": ["The moments are spins alone, and a site's is that within a sphere whose radius is about 0.4 of its atom's shortest bond.", "In our tests on oxides, the gap in r²SCAN with a U missed measured ones by 0.5 eV on average, and was about as often too wide as too narrow."], "caution": "Some of these results are doubtful; see the notes after them.", "structure": {"origin_choice": 2, "cell": {"a": 5.861, "c": 8.013}, "sites": [["Zn", "4a", 0, 0.25, 0.125], ["Ni", "8d", 0, 0, 0.5], ["O", "16f", 0.0225, 0.0224, 0.7356]], "relaxed_in": "r²SCAN+U (U = 2.4 eV on Ni)", "starting_structure": "a calculated one from the Materials Project"}, "values": {"magnetic_order": "ferromagnetic", "kind_of_order_is_decided_in_this_method": true, "net_moment_μB_per_formula_unit": 2.0, "magnetisation_T": 0.34, "site_moments_μB": {"Ni": 1.0}, "list_of_orders": [{"order": "parallel spins", "energy_meV_per_magnetic_atom": 0}, {"order": "spins opposed in half of the Ni–Ni pairs at 2.88 Å, all at 2.93 Å and all at 4.96 Å", "energy_meV_per_magnetic_atom": 8.4}, {"order": "spins opposed in 1/4 of the Ni–Ni pairs at 2.88 Å, 1/4 at 2.93 Å and half at 4.96 Å", "energy_meV_per_magnetic_atom": 9.8}, {"order": "spins opposed in half of the Ni–Ni pairs at 2.88 Å, none at 2.93 Å and all at 4.96 Å", "energy_meV_per_magnetic_atom": 11.1}, {"order": "spins opposed in all of the Ni–Ni pairs at 2.88 Å, none at 2.93 Å and none at 4.96 Å", "energy_meV_per_magnetic_atom": 13.3}]}, "ground_state": {"method": "r²SCAN+U", "program": "dft", "energy_above_hull_meV_per_atom": 0}, "notes_on_the_results": {"notes": ["By their coarse meshes of k-points, the list's energies can be several meV off.", "This is the lowest state found from nine collinear starts. The list's distances and energies, per Ni, are from rougher runs with fewer k-points, on the structure relaxed from parallel spins. With the two compared states relaxed and with the full k-points, the best other state lies 7.8 meV per Ni higher. The list leaves out further states, from +11.2 up.", "The electrons with a U may settle in several states, and this is the lowest that a search found in this cell."]}}